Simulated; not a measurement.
{"formula": "BaMnVF7", "space_group": "C2/c", "property": "refractive index and optical absorption", "method": {"name": "r²SCAN+U by independent particles, moved to HSE06's gap, without excitons, local fields, phonons or spin–orbit coupling", "program": "dft", "known_error": "We have no test on magnets, and in our tests on 54 other crystals with direct gaps over 1.2 eV, it missed the refractive index measured below the gap by 3% on average."}, "notes": ["In a magnet one shift for all transitions is crude, and those within an ion's own shell, which colour many such crystals, are missing.", "The onsets share the error of HSE06's gap. In our tests on 44 magnetic insulators of 3d metals, HSE06 missed the measured gap, mostly an edge of absorption, by 0.7 eV on average, and was usually too wide.", "The remaining notes are on the crystal's structure and ground state.", "In our tests on five chlorides and bromides, the gap in r²SCAN with a U was up to 1.5 eV too narrow. We have tested no fluoride, whose gap may be several eV too narrow.", "r²SCAN+U can choose the wrong magnetic order, or give one to a crystal that really has none."], "caution": "The crystal's structure or ground state is in some doubt; see the notes after the results.", "structure": {"cell": {"a": 13.276, "b": 5.17, "c": 15.543, "beta": 89.9}, "sites": [["Ba", "8f", 0.1992, 0.4392, 0.3711], ["Mn", "8f", 0.0998, 0.4602, 0.125], ["V", "4a", 0, 0, 0], ["V", "4e", 0, 0.9346, 0.25], ["F", "8f", 0.0252, 0.3242, 0.8387], ["F", "8f", 0.0242, 0.1409, 0.3806], ["F", "8f", 0.0829, 0.3042, -0.0029], ["F", "8f", 0.1068, 0.202, 0.2331], ["F", "8f", 0.1184, 0.1892, 0.536], ["F", "8f", 0.1449, 0.2607, 0.7205], ["F", "8f", 0.2496, 0.0738, 0.8957]], "relaxed_in": "r²SCAN+U (U = 1.7 eV on Mn and 1 eV on V)", "starting_structure": "a calculated one from the Materials Project"}, "values": {"refractive_index_at_long_wavelengths": 1.58, "electronic_permittivity": 2.49, "refractive_index_at_589_nm": 1.6, "refractive_index_at_589_nm_by_polarisation": {"along c": 1.57, "along a": 1.59, "along b": 1.62}, "birefringence_at_long_wavelengths": 0.039, "birefringence_at_589_nm": 0.043, "abbe_number": 47, "onset_of_direct_absorption_at_1_per_μm_eV": 3.72, "onset_above_band_gap_eV": 0.34, "onset_of_direct_absorption_at_10_per_μm_eV": 7.53, "direct_absorption_at_589_nm_per_μm": 0, "efficiency_of_an_ideal_solar_cell_0.5_μm_thick_by_direct_absorption_percent": 0.7}, "ground_state": {"method": "r²SCAN+U", "program": "dft", "energy_above_hull_meV_per_atom": 50, "magnetic_order": "ferromagnetic", "kind_of_order_is_decided_in_this_method": false}, "notes_on_the_results": {"notes": ["Every transition is moved up by 1.60 eV, which makes the least direct gap 3.38 eV, as in HSE06. That is also its band gap.", "The transition across r²SCAN+U's least direct gap, at Γ, is forbidden or nearly so: its Kane energy 2|p|²/m is under 0.01 eV. No transition at that point up to 3.0 eV higher has a mean Kane energy of 1 eV.", "Direct absorption that is under 1 per μm, but can still matter in a thick piece, begins at the least direct gap of 3.38 eV.", "Some polarisation reaches 1 per μm at 3.66 eV, and at 4.25 eV all of them do, a spread of 0.59 eV. The first polarisation lies along b and the last at 33° from a, 90° apart. In between, the strongest absorption falls back to 0.19 per μm, at 3.98 eV.", "Up to 10 eV, the mean ε₂, smoothed by 0.1 eV, has peaks of 0.41 at 4.6 eV and 1.4 at 9.1 eV.", "The remaining notes are on the crystal's structure and ground state.", "Another structure of this formula, one built by analogy with a form of BaMnFeF₇, in space group P2_1/c, lies 48 meV per atom below the crystal.", "The magnetic order is undecided, since the lowest states are too close to rank with confidence."]}, "run_times": {"this_property": ["HSE06 single point with band energies (40 atoms, 12 k-points, bands at 3 k-points, spin-polarised): 51 s on 32 vCPUs (AMD EPYC).", "r²SCAN+U single point with independent-particle optics (40 atoms, 80 k-points, 40-point k-mesh for the optics, 364 bands, k·p interpolation between the k-points, spin-polarised): 3.2 min on 16 vCPUs (AMD EPYC).", "r²SCAN+U single point with independent-particle optics (40 atoms, 80 k-points, 1 k-point for the optics, 116 empty bands, spin-polarised): 3.0 min on 16 vCPUs (AMD EPYC).", "Together these used 2.1 vCPU-hours."]}}